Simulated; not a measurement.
{"material": "amorphous In₀.₆Y₀.₄O₁.₅ on GaN", "family": "amorphous insulators on GaN and silicon carbide", "design": {"channel": "GaN", "host": "In", "guest": "Y", "share": 0.4, "nitrogen": 0}, "what": "one periodic stack of amorphous In₀.₆Y₀.₄O₁.₅ and GaN(0001), with two interfaces", "formula": "Ga120In28Y18H18N120O78", "method": "Quenched from the melt with the learned potential PET-MAD, and partly relaxed in r²SCAN with the channel's inner planes held. The barriers use this stack's line-up, HSE06 edges for the channel, and dielectric-dependent PBE0 edges for the vibrating glass. The channel is two mirrored halves, whose backs are capped with hydrogen and face each other across a gap.", "check_against_measurements": {"summary": "Barriers for holes were compared with 18 photoemission values from three groups, mostly of simple oxides on GaN. A change of insulator within one group's values was 0.63 eV off, against 1.03 eV for predicting no change, but among the metal oxides alone it was hardly better than predicting no change. Barriers for electrons failed the same check (1.6 eV off, no better than no change), and oxynitrides, the interface's own dipole and the other properties are unchecked.", "properties": {"barrier for holes": {"bar": "missed, with an error in a change of 0.63 eV, where 0.5 was allowed and predicting no change gives 1.03", "least_change_taken_as_resolved": "0.65 eV"}}, "failed": {"barrier for electrons": "an error in a change of 1.63 eV, against a bar of 0.50 and 1.60 for predicting no change"}}, "known_limit": "Against 12 measured cases on GaN and SiC, ten of this method's conduction edges were within about 0.8 eV, as often high as low. MgO's was about 3 eV too low, and that of an oxide of Al and Ti 1.5 eV too high. So a change in the barrier for electrons between insulators was no better than predicting none.", "caveats": ["By our own rule, a cell is partly crystallised if its cations' strongest Bragg peak is over half a perfect crystal's. Glassy ones have 0.15 to 0.4 of it, and some lie between.", "The hybrid's gaps of these glasses can miss those of real films by about 2 eV either way. Silica's is 9.9 eV against a measured 8.9 (Afanas'ev and Stesmans, 2000), and MgO's barriers on GaN are 2.3 eV for holes and 0.1 for electrons, against a measured 1.2 and 2.8 (Supardan and colleagues, 2019)."], "quench_ps": 13.8, "partly_crystallised": false, "strongest_bragg_peak_of_the_cations": 0.221, "barriers_ev": {"electrons": -0.812, "holes": 1.41}, "r2scan_gap_at_one_k_point_ev": 1.787, "largest_force_left_ev_angstrom": 0.086, "structure_from_learned_potential": {"lattice_angstrom": [[9.567, 5.524, 0.0], [-9.567, 5.524, 0.0], [0.0, 0.0, 48.169]], "sites_fractional": [["Ga", 0.0003, 0.4989, 0.5817], ["Ga", 0.1693, 0.8305, 0.5825], ["Ga", 0.9996, 0.9998, 0.5805], ["Ga", 0.1683, 0.3318, 0.5828], ["Ga", 0.3327, 0.6646, 0.5826], ["Ga", 0.3346, 0.1647, 0.5842], ["Ga", 0.5033, 0.4982, 0.5852], ["Ga", 0.6646, 0.8306, 0.5823], ["Ga", 0.4985, 0.9979, 0.5832], ["Ga", 0.6669, 0.3304, 0.5823], ["Ga", 0.8291, 0.6635, 0.5793], ["Ga", 0.8287, 0.161, 0.5816], ["N", 0.1672, 0.6642, 0.5686], ["N", 0.3323, 0.9986, 0.5694], ["N", 0.1688, 0.1664, 0.5694], ["N", 0.3361, 0.498, 0.5703], ["N", 0.4979, 0.8314, 0.5691], ["N", 0.4997, 0.3323, 0.5699], ["N", 0.6613, 0.6633, 0.5685], ["N", 0.8318, 0.9967, 0.5684], ["N", 0.6645, 0.1636, 0.5687], ["N", 0.8332, 0.4974, 0.5685], ["N", 0.0011, 0.8316, 0.569], ["N", 0.9996, 0.3295, 0.5695], ["Ga", 0.1671, 0.6666, 0.5285], ["Ga", 0.3334, 0.0002, 0.5291], ["Ga", 0.1677, 0.1671, 0.5289], ["Ga", 0.3344, 0.5001, 0.5294], ["Ga", 0.4996, 0.8333, 0.5289], ["Ga", 0.4998, 0.3336, 0.5293], ["Ga", 0.6646, 0.6659, 0.5284], ["Ga", 0.8327, 0.9994, 0.5283], ["Ga", 0.666, 0.166, 0.5286], ["Ga", 0.8333, 0.499, 0.5283], ["Ga", 0.0009, 0.8333, 0.5284], ["Ga", 0.0002, 0.3327, 0.5289], ["N", 0.0, 0.5, 0.5153], ["N", 0.1667, 0.8333, 0.5153], ["N", 0.0, 0.0, 0.5153], ["N", 0.1667, 0.3333, 0.5153], ["N", 0.3333, 0.6667, 0.5153], ["N", 0.3333, 0.1667, 0.5153], ["N", 0.5, 0.5, 0.5153], ["N", 0.6667, 0.8333, 0.5153], ["N", 0.5, 0.0, 0.5153], ["N", 0.6667, 0.3333, 0.5153], ["N", 0.8333, 0.6667, 0.5153], ["N", 0.8333, 0.1667, 0.5153], ["Ga", 0.0, 0.5, 0.4746], ["Ga", 0.1667, 0.8333, 0.4746], ["Ga", 0.0, 0.0, 0.4746], ["Ga", 0.1667, 0.3333, 0.4746], ["Ga", 0.3333, 0.6667, 0.4746], ["Ga", 0.3333, 0.1667, 0.4746], ["Ga", 0.5, 0.5, 0.4746], ["Ga", 0.6667, 0.8333, 0.4746], ["Ga", 0.5, 0.0, 0.4746], ["Ga", 0.6667, 0.3333, 0.4746], ["Ga", 0.8333, 0.6667, 0.4746], ["Ga", 0.8333, 0.1667, 0.4746], ["N", 0.1667, 0.6667, 0.4614], ["N", 0.3333, 1.0, 0.4614], ["N", 0.1667, 0.1667, 0.4614], ["N", 0.3333, 0.5, 0.4614], ["N", 0.5, 0.8333, 0.4614], ["N", 0.5, 0.3333, 0.4614], ["N", 0.6667, 0.6667, 0.4614], ["N", 0.8333, 1.0, 0.4614], ["N", 0.6667, 0.1667, 0.4614], ["N", 0.8333, 0.5, 0.4614], ["N", 0.0, 0.8333, 0.4614], ["N", 1.0, 0.3333, 0.4614], ["Ga", 0.1667, 0.6667, 0.4207], ["Ga", 0.3333, 1.0, 0.4207], ["Ga", 0.1667, 0.1667, 0.4207], ["Ga", 0.3333, 0.5, 0.4207], ["Ga", 0.5, 0.8333, 0.4207], ["Ga", 0.5, 0.3333, 0.4207], ["Ga", 0.6667, 0.6667, 0.4207], ["Ga", 0.8333, 1.0, 0.4207], ["Ga", 0.6667, 0.1667, 0.4207], ["Ga", 0.8333, 0.5, 0.4207], ["Ga", 0.0, 0.8333, 0.4207], ["Ga", 1.0, 0.3333, 0.4207], ["N", 0.0, 0.5, 0.4074], ["N", 0.1667, 0.8333, 0.4074], ["N", 0.0, 0.0, 0.4074], ["N", 0.1667, 0.3333, 0.4074], ["N", 0.3333, 0.6667, 0.4074], ["N", 0.3333, 0.1667, 0.4074], ["N", 0.5, 0.5, 0.4074], ["N", 0.6667, 0.8333, 0.4074], ["N", 0.5, 0.0, 0.4074], ["N", 0.6667, 0.3333, 0.4074], ["N", 0.8333, 0.6667, 0.4074], ["N", 0.8333, 0.1667, 0.4074], ["Ga", 0.0, 0.5, 0.3668], ["Ga", 0.1667, 0.8333, 0.3668], ["Ga", 0.0, 0.0, 0.3668], ["Ga", 0.1667, 0.3333, 0.3668], ["Ga", 0.3333, 0.6667, 0.3668], ["Ga", 0.3333, 0.1667, 0.3668], ["Ga", 0.5, 0.5, 0.3668], ["Ga", 0.6667, 0.8333, 0.3668], ["Ga", 0.5, 0.0, 0.3668], ["Ga", 0.6667, 0.3333, 0.3668], ["Ga", 0.8333, 0.6667, 0.3668], ["Ga", 0.8333, 0.1667, 0.3668], ["N", 0.1667, 0.6667, 0.3535], ["N", 0.3333, 1.0, 0.3535], ["N", 0.1667, 0.1667, 0.3535], ["N", 0.3333, 0.5, 0.3535], ["N", 0.5, 0.8333, 0.3535], ["N", 0.5, 0.3333, 0.3535], ["N", 0.6667, 0.6667, 0.3535], ["N", 0.8333, 1.0, 0.3535], ["N", 0.6667, 0.1667, 0.3535], ["N", 0.8333, 0.5, 0.3535], ["N", 0.0, 0.8333, 0.3535], ["N", 1.0, 0.3333, 0.3535], ["H", 0.3333, 1.0, 0.3323], ["H", 0.1667, 0.1667, 0.3323], ["H", 0.3333, 0.5, 0.3323], ["H", 0.5, 0.8333, 0.3323], ["H", 0.6667, 0.6667, 0.3323], ["H", 0.6667, 0.1667, 0.3323], ["H", 0.8333, 0.5, 0.3323], ["H", 0.0, 0.8333, 0.3323], ["H", 1.0, 0.3333, 0.3323], ["Ga", 0.0035, 0.5005, 0.0014], ["Ga", 0.1688, 0.8317, 0.0015], ["Ga", 0.0019, 0.0004, 0.9997], ["Ga", 0.1683, 0.3319, 0.0007], ["Ga", 0.3347, 0.666, 0.9991], ["Ga", 0.3325, 0.1646, 0.9986], ["Ga", 0.5042, 0.5045, 0.9996], ["Ga", 0.6708, 0.841, 0.999], ["Ga", 0.5061, 0.0067, 0.0012], ["Ga", 0.6729, 0.341, 0.9981], ["Ga", 0.8361, 0.6714, 0.0007], ["Ga", 0.8395, 0.1697, 0.0006], ["N", 0.1709, 0.6666, 0.0141], ["N", 0.3363, 0.002, 0.0134], ["N", 0.1684, 0.1663, 0.0135], ["N", 0.3365, 0.5018, 0.0129], ["N", 0.5007, 0.8348, 0.0125], ["N", 0.502, 0.3348, 0.0115], ["N", 0.6678, 0.6713, 0.0129], ["N", 0.8364, 0.002, 0.0137], ["N", 0.6722, 0.1739, 0.013], ["N", 0.8366, 0.504, 0.0134], ["N", 0.0032, 0.8349, 0.0138], ["N", 0.0042, 0.3347, 0.0141], ["Ga", 0.1676, 0.6666, 0.0541], ["Ga", 0.3337, 0.0006, 0.0538], ["Ga", 0.1668, 0.1664, 0.0537], ["Ga", 0.3338, 0.5004, 0.0536], ["Ga", 0.5001, 0.833, 0.0534], ["Ga", 0.5003, 0.3334, 0.0529], ["Ga", 0.6666, 0.6675, 0.0536], ["Ga", 0.8338, 0.0, 0.0538], ["Ga", 0.6679, 0.1683, 0.0536], ["Ga", 0.8335, 0.5002, 0.0537], ["Ga", 0.0003, 0.8338, 0.054], ["Ga", 0.0006, 0.3333, 0.0542], ["N", 0.0, 0.5, 0.0672], ["N", 0.1667, 0.8333, 0.0672], ["N", 0.0, 0.0, 0.0672], ["N", 0.1667, 0.3333, 0.0672], ["N", 0.3333, 0.6667, 0.0672], ["N", 0.3333, 0.1667, 0.0672], ["N", 0.5, 0.5, 0.0672], ["N", 0.6667, 0.8333, 0.0672], ["N", 0.5, 0.0, 0.0672], ["N", 0.6667, 0.3333, 0.0672], ["N", 0.8333, 0.6667, 0.0672], ["N", 0.8333, 0.1667, 0.0672], ["Ga", 0.0, 0.5, 0.1078], ["Ga", 0.1667, 0.8333, 0.1078], ["Ga", 0.0, 0.0, 0.1078], ["Ga", 0.1667, 0.3333, 0.1078], ["Ga", 0.3333, 0.6667, 0.1078], ["Ga", 0.3333, 0.1667, 0.1078], ["Ga", 0.5, 0.5, 0.1078], ["Ga", 0.6667, 0.8333, 0.1078], ["Ga", 0.5, 0.0, 0.1078], ["Ga", 0.6667, 0.3333, 0.1078], ["Ga", 0.8333, 0.6667, 0.1078], ["Ga", 0.8333, 0.1667, 0.1078], ["N", 0.1667, 0.6667, 0.1211], ["N", 0.3333, 1.0, 0.1211], ["N", 0.1667, 0.1667, 0.1211], ["N", 0.3333, 0.5, 0.1211], ["N", 0.5, 0.8333, 0.1211], ["N", 0.5, 0.3333, 0.1211], ["N", 0.6667, 0.6667, 0.1211], ["N", 0.8333, 1.0, 0.1211], ["N", 0.6667, 0.1667, 0.1211], ["N", 0.8333, 0.5, 0.1211], ["N", 0.0, 0.8333, 0.1211], ["N", 1.0, 0.3333, 0.1211], ["Ga", 0.1667, 0.6667, 0.1618], ["Ga", 0.3333, 1.0, 0.1618], ["Ga", 0.1667, 0.1667, 0.1618], ["Ga", 0.3333, 0.5, 0.1618], ["Ga", 0.5, 0.8333, 0.1618], ["Ga", 0.5, 0.3333, 0.1618], ["Ga", 0.6667, 0.6667, 0.1618], ["Ga", 0.8333, 1.0, 0.1618], ["Ga", 0.6667, 0.1667, 0.1618], ["Ga", 0.8333, 0.5, 0.1618], ["Ga", 0.0, 0.8333, 0.1618], ["Ga", 1.0, 0.3333, 0.1618], ["N", 0.0, 0.5, 0.175], ["N", 0.1667, 0.8333, 0.175], ["N", 0.0, 0.0, 0.175], ["N", 0.1667, 0.3333, 0.175], ["N", 0.3333, 0.6667, 0.175], ["N", 0.3333, 0.1667, 0.175], ["N", 0.5, 0.5, 0.175], ["N", 0.6667, 0.8333, 0.175], ["N", 0.5, 0.0, 0.175], ["N", 0.6667, 0.3333, 0.175], ["N", 0.8333, 0.6667, 0.175], ["N", 0.8333, 0.1667, 0.175], ["Ga", 0.0, 0.5, 0.2157], ["Ga", 0.1667, 0.8333, 0.2157], ["Ga", 0.0, 0.0, 0.2157], ["Ga", 0.1667, 0.3333, 0.2157], ["Ga", 0.3333, 0.6667, 0.2157], ["Ga", 0.3333, 0.1667, 0.2157], ["Ga", 0.5, 0.5, 0.2157], ["Ga", 0.6667, 0.8333, 0.2157], ["Ga", 0.5, 0.0, 0.2157], ["Ga", 0.6667, 0.3333, 0.2157], ["Ga", 0.8333, 0.6667, 0.2157], ["Ga", 0.8333, 0.1667, 0.2157], ["N", 0.1667, 0.6667, 0.229], ["N", 0.3333, 1.0, 0.229], ["N", 0.1667, 0.1667, 0.229], ["N", 0.3333, 0.5, 0.229], ["N", 0.5, 0.8333, 0.229], ["N", 0.5, 0.3333, 0.229], ["N", 0.6667, 0.6667, 0.229], ["N", 0.8333, 1.0, 0.229], ["N", 0.6667, 0.1667, 0.229], ["N", 0.8333, 0.5, 0.229], ["N", 0.0, 0.8333, 0.229], ["N", 1.0, 0.3333, 0.229], ["H", 0.3333, 1.0, 0.2501], ["H", 0.1667, 0.1667, 0.2501], ["H", 0.3333, 0.5, 0.2501], ["H", 0.5, 0.8333, 0.2501], ["H", 0.6667, 0.6667, 0.2501], ["H", 0.6667, 0.1667, 0.2501], ["H", 0.8333, 0.5, 0.2501], ["H", 0.0, 0.8333, 0.2501], ["H", 1.0, 0.3333, 0.2501], ["In", 0.3454, 0.3379, 0.9413], ["In", 0.2598, 0.4065, 0.7621], ["O", 0.0125, 0.7561, 0.91], ["O", 0.1429, 0.2098, 0.7324], ["O", 0.6815, 0.8552, 0.9607], ["O", 0.4539, 0.7954, 0.7981], ["O", 0.7571, 0.131, 0.9081], ["Y", 0.6985, 0.6144, 0.8179], ["O", 0.5182, 0.017, 0.9625], ["O", 0.2641, 0.3507, 0.6775], ["In", 0.5707, 0.3672, 0.8785], ["In", 0.154, 0.4814, 0.9391], ["O", 0.997, 0.8856, 0.7335], ["O", 0.2137, 0.3298, 0.8481], ["O", 0.9314, 0.1802, 0.7758], ["O", 0.7442, 0.6282, 0.771], ["O", 0.8435, 0.0854, 0.8392], ["O", 0.3302, 0.6616, 0.9591], ["O", 0.5129, 0.4969, 0.6248], ["Y", 0.0325, 0.2571, 0.8162], ["O", 0.3443, 0.6512, 0.6724], ["In", 0.0256, 0.7904, 0.6995], ["O", 0.6297, 0.0894, 0.7921], ["O", 0.4027, 0.193, 0.743], ["O", 0.4924, 0.9983, 0.621], ["O", 0.4021, 0.2807, 0.9058], ["Y", 0.3305, 0.9276, 0.8661], ["O", 0.0277, 0.4419, 0.6764], ["O", 0.2222, 0.7967, 0.6922], ["Y", 0.3817, 0.0137, 0.7114], ["In", 0.6722, 0.6845, 0.9414], ["O", 0.8103, 0.6698, 0.6172], ["O", 0.0069, 0.4955, 0.6198], ["O", 0.745, 0.93, 0.7435], ["O", 0.4394, 0.7636, 0.74], ["O", 0.0107, 0.4977, 0.9636], ["In", 0.7687, 0.1961, 0.7574], ["O", 0.3124, 0.984, 0.8108], ["O", 0.8438, 0.1659, 0.9626], ["O", 0.3463, 0.1466, 0.6819], ["Y", 0.8614, 0.0203, 0.9336], ["O", 0.5743, 0.0599, 0.7353], ["O", 0.1572, 0.8076, 0.6207], ["O", 0.5278, 0.017, 0.6787], ["O", 0.6573, 0.3723, 0.6773], ["Y", 0.1461, 0.9616, 0.9361], ["O", 0.3292, 0.6604, 0.6212], ["O", 0.2339, 0.2402, 0.792], ["In", 0.2778, 0.6584, 0.713], ["O", 0.692, 0.8878, 0.6749], ["O", 0.1312, 0.9541, 0.8603], ["O", 0.4478, 0.4704, 0.7357], ["In", 0.8332, 0.9902, 0.6434], ["O", 0.9991, 0.9901, 0.9618], ["O", 0.6987, 0.3588, 0.9595], ["Y", 0.8433, 0.4256, 0.7038], ["O", 0.8289, 0.671, 0.9625], ["Y", 0.5902, 0.7234, 0.7645], ["In", 0.711, 0.5048, 0.6438], ["In", 0.7745, 0.18, 0.8669], ["O", 0.6616, 0.841, 0.62], ["O", 0.0001, 0.9979, 0.6193], ["In", 0.0754, 0.8632, 0.8216], ["O", 0.7456, 0.3636, 0.7461], ["O", 0.0481, 0.6916, 0.7978], ["O", 0.8888, 0.7045, 0.8468], ["In", 0.9828, 0.319, 0.6395], ["Y", 0.5065, 0.8477, 0.6481], ["O", 0.4646, 0.5308, 0.7893], ["Y", 0.147, 0.6488, 0.651], ["Y", 0.5376, 0.1728, 0.8232], ["O", 0.5552, 0.0098, 0.8513], ["O", 0.7604, 0.8133, 0.9074], ["Y", 0.9218, 0.5315, 0.8685], ["O", 0.508, 0.5131, 0.9601], ["O", 0.986, 0.1656, 0.6661], ["In", 0.3867, 0.382, 0.8206], ["In", 0.6501, 0.9419, 0.8203], ["O", 0.2679, 0.907, 0.7521], ["Y", 0.5843, 0.4054, 0.7597], ["In", 0.4519, 0.9268, 0.7679], ["In", 0.253, 0.0683, 0.7741], ["O", 0.7054, 0.8032, 0.8063], ["O", 0.7132, 0.3255, 0.8537], ["In", 0.9292, 0.839, 0.8834], ["O", 0.1727, 0.3323, 0.6221], ["O", 0.0442, 0.5116, 0.9044], ["In", 0.9589, 0.0321, 0.7528], ["O", 0.7573, 0.4876, 0.8997], ["O", 0.1785, 0.3353, 0.9623], ["Y", 0.9002, 0.5629, 0.9358], ["O", 0.0429, 0.9381, 0.6708], ["O", 0.8483, 0.2164, 0.7145], ["O", 0.2453, 0.4194, 0.9074], ["O", 0.1701, 0.4607, 0.7959], ["In", 0.0632, 0.2995, 0.7025], ["O", 0.5425, 0.497, 0.8505], ["O", 0.4045, 0.1717, 0.8577], ["In", 0.6867, 0.1853, 0.943], ["In", 0.3481, 0.2927, 0.7107], ["Y", 0.1797, 0.1478, 0.6519], ["In", 0.6838, 0.0005, 0.7074], ["In", 0.9611, 0.7257, 0.7617], ["O", 0.2177, 0.68, 0.8535], ["In", 0.3482, 0.5001, 0.6446], ["O", 0.8234, 0.1504, 0.62], ["O", 0.1637, 0.469, 0.7312], ["O", 0.9661, 0.6207, 0.7262], ["Y", 0.2248, 0.1837, 0.8774], ["Y", 0.2286, 0.6651, 0.8077], ["O", 0.0364, 0.9454, 0.7862], ["In", 0.1748, 0.481, 0.8733], ["O", 0.0453, 0.0475, 0.9046], ["O", 0.3128, 0.1523, 0.9605], ["O", 0.9292, 0.6373, 0.6659], ["O", 0.982, 0.3762, 0.8512], ["In", 0.9876, 0.8118, 0.6365], ["O", 0.3283, 0.9343, 0.9096], ["O", 0.5624, 0.3578, 0.8034], ["O", 0.3361, 0.1619, 0.6223], ["In", 0.3566, 0.846, 0.944], ["O", 0.6681, 0.3296, 0.6201], ["O", 0.1751, 0.8229, 0.9634], ["Y", 0.5108, 0.1681, 0.6483]]}, "structure_after_r2scan": {"lattice_angstrom": [[9.567, 5.524, 0.0], [-9.567, 5.524, 0.0], [0.0, 0.0, 48.169]], "sites_fractional": [["Ga", 0.9995, 0.5004, 0.5817], ["Ga", 0.1688, 0.8318, 0.5824], ["Ga", 0.999, 0.0016, 0.5805], ["Ga", 0.1674, 0.3335, 0.5829], ["Ga", 0.3318, 0.6663, 0.5826], ["Ga", 0.3336, 0.1661, 0.5841], ["Ga", 0.502, 0.4995, 0.5851], ["Ga", 0.6637, 0.8319, 0.5824], ["Ga", 0.4981, 0.0001, 0.583], ["Ga", 0.6664, 0.3319, 0.5823], ["Ga", 0.8281, 0.6649, 0.5792], ["Ga", 0.8281, 0.1625, 0.5815], ["N", 0.1665, 0.6657, 0.5687], ["N", 0.3316, 0.0001, 0.5694], ["N", 0.1681, 0.1681, 0.5695], ["N", 0.3352, 0.4995, 0.5704], ["N", 0.4973, 0.8332, 0.5692], ["N", 0.499, 0.3337, 0.57], ["N", 0.6604, 0.6647, 0.5685], ["N", 0.831, 0.9978, 0.5684], ["N", 0.6643, 0.1655, 0.5688], ["N", 0.8325, 0.4989, 0.5686], ["N", 0.0006, 0.8334, 0.5692], ["N", 0.9991, 0.3313, 0.5696], ["Ga", 0.1671, 0.6668, 0.5285], ["Ga", 0.3334, 0.0005, 0.529], ["Ga", 0.1679, 0.1675, 0.5288], ["Ga", 0.3344, 0.5001, 0.5293], ["Ga", 0.4995, 0.8336, 0.5289], ["Ga", 0.4996, 0.3337, 0.5293], ["Ga", 0.6644, 0.666, 0.5284], ["Ga", 0.8326, 0.9995, 0.5283], ["Ga", 0.6659, 0.1663, 0.5285], ["Ga", 0.8331, 0.4991, 0.5283], ["Ga", 0.0009, 0.8336, 0.5284], ["Ga", 0.0002, 0.3329, 0.5288], ["N", 0.0, 0.5, 0.5153], ["N", 0.1667, 0.8333, 0.5153], ["N", 0.0, 0.0, 0.5153], ["N", 0.1667, 0.3333, 0.5153], ["N", 0.3333, 0.6667, 0.5153], ["N", 0.3333, 0.1667, 0.5153], ["N", 0.5, 0.5, 0.5153], ["N", 0.6667, 0.8333, 0.5153], ["N", 0.5, 0.0, 0.5153], ["N", 0.6667, 0.3333, 0.5153], ["N", 0.8333, 0.6667, 0.5153], ["N", 0.8333, 0.1667, 0.5153], ["Ga", 0.0, 0.5, 0.4746], ["Ga", 0.1667, 0.8333, 0.4746], ["Ga", 0.0, 0.0, 0.4746], ["Ga", 0.1667, 0.3333, 0.4746], ["Ga", 0.3333, 0.6667, 0.4746], ["Ga", 0.3333, 0.1667, 0.4746], ["Ga", 0.5, 0.5, 0.4746], ["Ga", 0.6667, 0.8333, 0.4746], ["Ga", 0.5, 0.0, 0.4746], ["Ga", 0.6667, 0.3333, 0.4746], ["Ga", 0.8333, 0.6667, 0.4746], ["Ga", 0.8333, 0.1667, 0.4746], ["N", 0.1667, 0.6667, 0.4614], ["N", 0.3333, 1.0, 0.4614], ["N", 0.1667, 0.1667, 0.4614], ["N", 0.3333, 0.5, 0.4614], ["N", 0.5, 0.8333, 0.4614], ["N", 0.5, 0.3333, 0.4614], ["N", 0.6667, 0.6667, 0.4614], ["N", 0.8333, 1.0, 0.4614], ["N", 0.6667, 0.1667, 0.4614], ["N", 0.8333, 0.5, 0.4614], ["N", 0.0, 0.8333, 0.4614], ["N", 1.0, 0.3333, 0.4614], ["Ga", 0.1667, 0.6667, 0.4207], ["Ga", 0.3333, 1.0, 0.4207], ["Ga", 0.1667, 0.1667, 0.4207], ["Ga", 0.3333, 0.5, 0.4207], ["Ga", 0.5, 0.8333, 0.4207], ["Ga", 0.5, 0.3333, 0.4207], ["Ga", 0.6667, 0.6667, 0.4207], ["Ga", 0.8333, 1.0, 0.4207], ["Ga", 0.6667, 0.1667, 0.4207], ["Ga", 0.8333, 0.5, 0.4207], ["Ga", 0.0, 0.8333, 0.4207], ["Ga", 1.0, 0.3333, 0.4207], ["N", 0.0, 0.5, 0.4074], ["N", 0.1667, 0.8333, 0.4074], ["N", 0.0, 0.0, 0.4074], ["N", 0.1667, 0.3333, 0.4074], ["N", 0.3333, 0.6667, 0.4074], ["N", 0.3333, 0.1667, 0.4074], ["N", 0.5, 0.5, 0.4074], ["N", 0.6667, 0.8333, 0.4074], ["N", 0.5, 0.0, 0.4074], ["N", 0.6667, 0.3333, 0.4074], ["N", 0.8333, 0.6667, 0.4074], ["N", 0.8333, 0.1667, 0.4074], ["Ga", 0.0, 0.5, 0.3668], ["Ga", 0.1667, 0.8333, 0.3668], ["Ga", 0.0, 0.0, 0.3668], ["Ga", 0.1667, 0.3333, 0.3668], ["Ga", 0.3333, 0.6667, 0.3668], ["Ga", 0.3333, 0.1667, 0.3668], ["Ga", 0.5, 0.5, 0.3668], ["Ga", 0.6667, 0.8333, 0.3668], ["Ga", 0.5, 0.0, 0.3668], ["Ga", 0.6667, 0.3333, 0.3668], ["Ga", 0.8333, 0.6667, 0.3668], ["Ga", 0.8333, 0.1667, 0.3668], ["N", 0.1667, 0.6667, 0.3535], ["N", 0.3333, 1.0, 0.3535], ["N", 0.1667, 0.1667, 0.3535], ["N", 0.3333, 0.5, 0.3535], ["N", 0.5, 0.8333, 0.3535], ["N", 0.5, 0.3333, 0.3535], ["N", 0.6667, 0.6667, 0.3535], ["N", 0.8333, 1.0, 0.3535], ["N", 0.6667, 0.1667, 0.3535], ["N", 0.8333, 0.5, 0.3535], ["N", 0.0, 0.8333, 0.3535], ["N", 1.0, 0.3333, 0.3535], ["H", 0.3333, 1.0, 0.3323], ["H", 0.1667, 0.1667, 0.3323], ["H", 0.3333, 0.5, 0.3323], ["H", 0.5, 0.8333, 0.3323], ["H", 0.6667, 0.6667, 0.3323], ["H", 0.6667, 0.1667, 0.3323], ["H", 0.8333, 0.5, 0.3323], ["H", 0.0, 0.8333, 0.3323], ["H", 1.0, 0.3333, 0.3323], ["Ga", 0.0015, 0.4995, 0.0013], ["Ga", 0.1669, 0.8308, 0.0017], ["Ga", 0.9996, 0.9993, 0.9998], ["Ga", 0.166, 0.3309, 0.0008], ["Ga", 0.3322, 0.6642, 0.9989], ["Ga", 0.3303, 0.1629, 0.9989], ["Ga", 0.5022, 0.503, 0.9998], ["Ga", 0.6684, 0.8395, 0.9993], ["Ga", 0.5034, 0.0047, 0.0012], ["Ga", 0.671, 0.3395, 0.9983], ["Ga", 0.8338, 0.67, 0.0008], ["Ga", 0.8375, 0.1687, 0.0006], ["N", 0.1692, 0.6653, 0.014], ["N", 0.3347, 0.0008, 0.0136], ["N", 0.1665, 0.1654, 0.0136], ["N", 0.3347, 0.5007, 0.0129], ["N", 0.4984, 0.8331, 0.0125], ["N", 0.5004, 0.3335, 0.0117], ["N", 0.6662, 0.6702, 0.013], ["N", 0.8345, 0.0011, 0.0138], ["N", 0.6701, 0.1721, 0.013], ["N", 0.8349, 0.503, 0.0134], ["N", 0.0013, 0.8339, 0.0138], ["N", 0.0022, 0.3337, 0.0141], ["Ga", 0.1674, 0.6664, 0.0541], ["Ga", 0.3336, 0.0007, 0.0539], ["Ga", 0.1666, 0.1662, 0.0538], ["Ga", 0.3336, 0.5004, 0.0536], ["Ga", 0.4996, 0.8328, 0.0534], ["Ga", 0.5001, 0.333, 0.053], ["Ga", 0.6665, 0.6674, 0.0537], ["Ga", 0.8337, 0.0, 0.0539], ["Ga", 0.6675, 0.1681, 0.0537], ["Ga", 0.8332, 0.5002, 0.0538], ["Ga", 0.0, 0.8336, 0.054], ["Ga", 0.0004, 0.3332, 0.0542], ["N", 0.0, 0.5, 0.0672], ["N", 0.1667, 0.8333, 0.0672], ["N", 0.0, 0.0, 0.0672], ["N", 0.1667, 0.3333, 0.0672], ["N", 0.3333, 0.6667, 0.0672], ["N", 0.3333, 0.1667, 0.0672], ["N", 0.5, 0.5, 0.0672], ["N", 0.6667, 0.8333, 0.0672], ["N", 0.5, 0.0, 0.0672], ["N", 0.6667, 0.3333, 0.0672], ["N", 0.8333, 0.6667, 0.0672], ["N", 0.8333, 0.1667, 0.0672], ["Ga", 0.0, 0.5, 0.1078], ["Ga", 0.1667, 0.8333, 0.1078], ["Ga", 0.0, 0.0, 0.1078], ["Ga", 0.1667, 0.3333, 0.1078], ["Ga", 0.3333, 0.6667, 0.1078], ["Ga", 0.3333, 0.1667, 0.1078], ["Ga", 0.5, 0.5, 0.1078], ["Ga", 0.6667, 0.8333, 0.1078], ["Ga", 0.5, 0.0, 0.1078], ["Ga", 0.6667, 0.3333, 0.1078], ["Ga", 0.8333, 0.6667, 0.1078], ["Ga", 0.8333, 0.1667, 0.1078], ["N", 0.1667, 0.6667, 0.1211], ["N", 0.3333, 1.0, 0.1211], ["N", 0.1667, 0.1667, 0.1211], ["N", 0.3333, 0.5, 0.1211], ["N", 0.5, 0.8333, 0.1211], ["N", 0.5, 0.3333, 0.1211], ["N", 0.6667, 0.6667, 0.1211], ["N", 0.8333, 1.0, 0.1211], ["N", 0.6667, 0.1667, 0.1211], ["N", 0.8333, 0.5, 0.1211], ["N", 0.0, 0.8333, 0.1211], ["N", 1.0, 0.3333, 0.1211], ["Ga", 0.1667, 0.6667, 0.1618], ["Ga", 0.3333, 1.0, 0.1618], ["Ga", 0.1667, 0.1667, 0.1618], ["Ga", 0.3333, 0.5, 0.1618], ["Ga", 0.5, 0.8333, 0.1618], ["Ga", 0.5, 0.3333, 0.1618], ["Ga", 0.6667, 0.6667, 0.1618], ["Ga", 0.8333, 1.0, 0.1618], ["Ga", 0.6667, 0.1667, 0.1618], ["Ga", 0.8333, 0.5, 0.1618], ["Ga", 0.0, 0.8333, 0.1618], ["Ga", 1.0, 0.3333, 0.1618], ["N", 0.0, 0.5, 0.175], ["N", 0.1667, 0.8333, 0.175], ["N", 0.0, 0.0, 0.175], ["N", 0.1667, 0.3333, 0.175], ["N", 0.3333, 0.6667, 0.175], ["N", 0.3333, 0.1667, 0.175], ["N", 0.5, 0.5, 0.175], ["N", 0.6667, 0.8333, 0.175], ["N", 0.5, 0.0, 0.175], ["N", 0.6667, 0.3333, 0.175], ["N", 0.8333, 0.6667, 0.175], ["N", 0.8333, 0.1667, 0.175], ["Ga", 0.0, 0.5, 0.2157], ["Ga", 0.1667, 0.8333, 0.2157], ["Ga", 0.0, 0.0, 0.2157], ["Ga", 0.1667, 0.3333, 0.2157], ["Ga", 0.3333, 0.6667, 0.2157], ["Ga", 0.3333, 0.1667, 0.2157], ["Ga", 0.5, 0.5, 0.2157], ["Ga", 0.6667, 0.8333, 0.2157], ["Ga", 0.5, 0.0, 0.2157], ["Ga", 0.6667, 0.3333, 0.2157], ["Ga", 0.8333, 0.6667, 0.2157], ["Ga", 0.8333, 0.1667, 0.2157], ["N", 0.1667, 0.6667, 0.229], ["N", 0.3333, 1.0, 0.229], ["N", 0.1667, 0.1667, 0.229], ["N", 0.3333, 0.5, 0.229], ["N", 0.5, 0.8333, 0.229], ["N", 0.5, 0.3333, 0.229], ["N", 0.6667, 0.6667, 0.229], ["N", 0.8333, 1.0, 0.229], ["N", 0.6667, 0.1667, 0.229], ["N", 0.8333, 0.5, 0.229], ["N", 0.0, 0.8333, 0.229], ["N", 1.0, 0.3333, 0.229], ["H", 0.3333, 1.0, 0.2501], ["H", 0.1667, 0.1667, 0.2501], ["H", 0.3333, 0.5, 0.2501], ["H", 0.5, 0.8333, 0.2501], ["H", 0.6667, 0.6667, 0.2501], ["H", 0.6667, 0.1667, 0.2501], ["H", 0.8333, 0.5, 0.2501], ["H", 0.0, 0.8333, 0.2501], ["H", 1.0, 0.3333, 0.2501], ["In", 0.3395, 0.3348, 0.9419], ["In", 0.2483, 0.4071, 0.7625], ["O", 0.0038, 0.7525, 0.9108], ["O", 0.1341, 0.2126, 0.7327], ["O", 0.6766, 0.852, 0.961], ["O", 0.4371, 0.7936, 0.7985], ["O", 0.7532, 0.1305, 0.9079], ["Y", 0.6855, 0.6119, 0.8185], ["O", 0.512, 0.0135, 0.9624], ["O", 0.2582, 0.3547, 0.6778], ["In", 0.5594, 0.3637, 0.8788], ["In", 0.1447, 0.4758, 0.9388], ["O", 0.9976, 0.8949, 0.7338], ["O", 0.1993, 0.3257, 0.848], ["O", 0.919, 0.1814, 0.7754], ["O", 0.7296, 0.6278, 0.7714], ["O", 0.8288, 0.0826, 0.8384], ["O", 0.3223, 0.6577, 0.9589], ["O", 0.5112, 0.5008, 0.625], ["Y", 0.0184, 0.2528, 0.8159], ["O", 0.3402, 0.6552, 0.6725], ["In", 0.0169, 0.7928, 0.6996], ["O", 0.6167, 0.0877, 0.7923], ["O", 0.3909, 0.192, 0.7434], ["O", 0.4923, 0.0033, 0.6209], ["O", 0.392, 0.2759, 0.9063], ["Y", 0.3173, 0.924, 0.8662], ["O", 0.0203, 0.4445, 0.6767], ["O", 0.2132, 0.7973, 0.6926], ["Y", 0.3721, 0.014, 0.711], ["In", 0.6664, 0.6817, 0.9415], ["O", 0.8095, 0.6719, 0.617], ["O", 0.0056, 0.4983, 0.6198], ["O", 0.7332, 0.9253, 0.7435], ["O", 0.4295, 0.7618, 0.7403], ["O", 0.0048, 0.4956, 0.9635], ["In", 0.7564, 0.1985, 0.7576], ["O", 0.2967, 0.9842, 0.8113], ["O", 0.8392, 0.1646, 0.9626], ["O", 0.3414, 0.1506, 0.6821], ["Y", 0.8549, 0.0176, 0.9338], ["O", 0.565, 0.0594, 0.7353], ["O", 0.157, 0.8107, 0.6209], ["O", 0.5181, 0.0164, 0.6787], ["O", 0.6518, 0.374, 0.6773], ["Y", 0.1403, 0.9595, 0.9363], ["O", 0.3274, 0.6634, 0.6212], ["O", 0.2204, 0.237, 0.7921], ["In", 0.2708, 0.6597, 0.7127], ["O", 0.6879, 0.8923, 0.6749], ["O", 0.1203, 0.9524, 0.8609], ["O", 0.4386, 0.4719, 0.7359], ["In", 0.8313, 0.9927, 0.6435], ["O", 0.9932, 0.9873, 0.962], ["O", 0.6951, 0.3556, 0.9597], ["Y", 0.8354, 0.428, 0.7037], ["O", 0.8224, 0.6673, 0.9626], ["Y", 0.5773, 0.72, 0.7648], ["In", 0.7078, 0.5075, 0.6437], ["In", 0.7625, 0.1772, 0.8667], ["O", 0.6598, 0.8436, 0.6202], ["O", 0.9986, 0.0012, 0.6194], ["In", 0.062, 0.8636, 0.822], ["O", 0.7339, 0.3654, 0.7459], ["O", 0.0315, 0.6912, 0.7981], ["O", 0.8764, 0.7022, 0.8472], ["In", 0.9804, 0.3219, 0.6396], ["Y", 0.5029, 0.8508, 0.6476], ["O", 0.4474, 0.5267, 0.7895], ["Y", 0.1429, 0.6514, 0.6509], ["Y", 0.523, 0.1699, 0.8232], ["O", 0.5411, 0.0079, 0.8516], ["O", 0.7516, 0.8108, 0.9075], ["Y", 0.9096, 0.5278, 0.8683], ["O", 0.5034, 0.51, 0.9604], ["O", 0.9821, 0.1686, 0.6665], ["In", 0.373, 0.3778, 0.8208], ["In", 0.633, 0.9381, 0.8206], ["O", 0.258, 0.9059, 0.7522], ["Y", 0.5725, 0.4046, 0.7599], ["In", 0.442, 0.9255, 0.7674], ["In", 0.2377, 0.0645, 0.7738], ["O", 0.6855, 0.7964, 0.8071], ["O", 0.7007, 0.3221, 0.8538], ["In", 0.9215, 0.8359, 0.8841], ["O", 0.1709, 0.3359, 0.6223], ["O", 0.0307, 0.5047, 0.9042], ["In", 0.9468, 0.0338, 0.7525], ["O", 0.7469, 0.4857, 0.8996], ["O", 0.173, 0.3335, 0.9625], ["Y", 0.8901, 0.5568, 0.9359], ["O", 0.0384, 0.9412, 0.6707], ["O", 0.8397, 0.2175, 0.7148], ["O", 0.2339, 0.4147, 0.9066], ["O", 0.1541, 0.4586, 0.7962], ["In", 0.0552, 0.3024, 0.7027], ["O", 0.5284, 0.4928, 0.8509], ["O", 0.3924, 0.1699, 0.858], ["In", 0.6805, 0.1813, 0.943], ["In", 0.3387, 0.2937, 0.711], ["Y", 0.1764, 0.1515, 0.6517], ["In", 0.676, 0.0019, 0.7074], ["In", 0.9464, 0.7286, 0.7619], ["O", 0.2016, 0.6764, 0.8532], ["In", 0.3458, 0.5037, 0.6448], ["O", 0.823, 0.153, 0.6199], ["O", 0.1542, 0.4721, 0.7316], ["O", 0.9494, 0.6232, 0.7264], ["Y", 0.2146, 0.1843, 0.878], ["Y", 0.2118, 0.6632, 0.8074], ["O", 0.0204, 0.9457, 0.7869], ["In", 0.161, 0.4768, 0.8729], ["O", 0.038, 0.0467, 0.9053], ["O", 0.3068, 0.1492, 0.9609], ["O", 0.9239, 0.6408, 0.666], ["O", 0.9683, 0.3716, 0.851], ["In", 0.9865, 0.8152, 0.6363], ["O", 0.32, 0.9318, 0.9095], ["O", 0.5519, 0.3576, 0.8037], ["O", 0.3326, 0.1636, 0.6223], ["In", 0.3503, 0.8426, 0.9437], ["O", 0.6662, 0.3322, 0.6203], ["O", 0.173, 0.8244, 0.9637], ["Y", 0.5065, 0.1712, 0.6481]]}, "definitions": "The barrier for holes is the channel's valence edge less the insulator's, and that for electrons is the insulator's conduction edge less the channel's. By our own rule, the glass's valence edge passes over one filled level for every 20 anions, which in oxides usually puts it 0.2 to 0.7 eV under the highest, and with nitrogen can put it further. Its conduction edge passes over up to as many empty levels that are spread over fewer than ten atoms.", "run_times": ["r²SCAN and HSE06 on the channel's crystal (4 atoms): 11 s on 16 vCPUs (Intel Xeon).", "melt, quench and vibrations of the glass with PET-MAD, 6 runs (105 atoms): 1,404 to 2,245 s each on 4 vCPUs (AMD EPYC).", "r²SCAN relaxation of the glass in the DFT code, 6 runs (105 atoms): 129 to 662 s each on 16 vCPUs (AMD EPYC, Intel Xeon).", "levels of the glass in the DFT code, once with HSE06 and twice with dielectric-dependent PBE0, 6 runs (105 atoms): 390 to 559 s each on 16 vCPUs (Intel Xeon).", "melt and quench of the insulator on the channel with PET-MAD, 10 runs (292 atoms): 1,237 to 1,645 s each on 16 vCPUs (AMD EPYC).", "r²SCAN relaxation of the stack in the DFT code, 10 runs (382 atoms): 281 to 666 s each on 16 vCPUs (AMD EPYC, Intel Xeon)."]}